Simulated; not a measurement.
{"formula": "ScHf2ZnN", "space_group": "P4/mmm", "property": "electric field gradients and quadrupole couplings", "method": {"name": "r²SCAN", "program": "dft", "known_error": "In our tests on 74 crystals, 83 quadrupole couplings of various elements lay typically 10% from the measured ones, and within 25% four times in five, though small ones can be far off."}, "notes": ["The gradients are for atoms at rest. Vzz is the tensor's principal value of largest size. A coupling is the size of eQVzz/h, for the isotope's tabulated quadrupole moment Q (Stone, IAEA, INDC(NDS)-0833, 2021).", "Spin–orbit coupling is left out, which can move the gradients at and beside Hf. In our tests it moved some heavy elements' by next to nothing, and Bi's in Bi₂Se₃ by over half."], "caution": "Some of these results are doubtful; see the notes after them.", "structure": {"cell": {"a": 4.372, "c": 4.349}, "sites": [["Sc", "1a", 0, 0, 0], ["Hf", "2e", 0, 0.5, 0.5], ["Zn", "1c", 0.5, 0.5, 0], ["N", "1b", 0, 0, 0.5]], "relaxed_in": "r²SCAN", "starting_structure": "a calculated one from the Alexandria database"}, "values": {"sites": {"Sc": {"Vzz_1e21_V_per_m2": -6.9, "asymmetry": 0.0, "Vzz_axis": "along c (towards a neighbouring N)", "isotope": "45Sc", "quadrupole_coupling_size_MHz": 36.7, "highest_NQR_line_MHz": 7.86}, "Hf": {"Vzz_1e21_V_per_m2": -42.3, "asymmetry": 0.3, "isotope": "177Hf", "quadrupole_coupling_size_MHz": 3445, "highest_NQR_line_MHz": 731}, "Zn": {"Vzz_1e21_V_per_m2": -0.27, "asymmetry": 0.0, "isotope": "67Zn", "quadrupole_coupling_size_MHz": 0.783, "highest_NQR_line_MHz": 0.235}, "N": {"Vzz_1e21_V_per_m2": 0.37, "asymmetry": 0.0, "isotope": "14N", "quadrupole_coupling_size_MHz": 0.183, "highest_NQR_line_MHz": 0.137}}}, "ground_state": {"method": "r²SCAN", "program": "dft", "energy_above_hull_meV_per_atom": 107, "magnetic_order": "none"}, "notes_on_the_results": {"notes": ["At Hf, Zn and N, a coarser mesh of k-points may change the gradient by up to a quarter, or by 0.04 × 10²¹ V/m² where it is small."]}, "run_times": {"this_property": ["r²SCAN single point with electric field gradients, 2 runs (5 atoms): 21 s (2,178 k-points) and 45 s (4,394 k-points) on 4 vCPUs (Intel Xeon)."]}}